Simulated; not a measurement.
{"formula": "Cs2PdH6", "space_group": "Fm-3m", "property": "spin–orbit splittings at the band edges", "method": {"name": "r²SCAN with spin–orbit coupling", "program": "dft", "known_error": "In our tests on 11 semiconductors with no atom heavier than tellurium, r²SCAN's split-off energies were typically 5% under the measured ones (in Carrier and Wei, arXiv:cond-mat/0403409), while its gaps are usually too narrow, and its spin splittings have had only one test against measurement (Sakano et al., arXiv:1205.3005)."}, "notes": ["The bands, and so the gap, were made self-consistent with spin–orbit coupling, with no atom moved.", "The crystal has an inversion, which with time reversal keeps every level twofold, so no band's spins are split.", "The remaining notes are on the crystal's structure and ground state.", "The gap in r²SCAN is typically 20 to 30% too narrow, by our tests."], "structure": {"cell": {"a": 8.999}, "sites": [["Cs", "8c", 0.25, 0.25, 0.25], ["Pd", "4a", 0, 0, 0], ["H", "24e", 0.1811, 0, 0]], "relaxed_in": "r²SCAN", "starting_structure": "a calculated one, made by putting other elements into a structure from the Materials Project or the Crystallography Open Database and relaxing it with the learned potential PET-OMat"}, "values": {"r²SCAN_gap_without_the_coupling_eV": 3.75, "r²SCAN_gap_with_the_coupling_eV": 3.74, "valence_top_at": "X", "conduction_bottom_at": "X", "valence_spin_splitting_meV": 0, "valence_spin_splitting_coefficient_α_eV_Å": 0, "conduction_spin_splitting_meV": 0, "conduction_spin_splitting_coefficient_α_eV_Å": 0}, "ground_state": {"method": "r²SCAN", "program": "dft", "energy_above_hull_meV_per_atom": 0, "magnetic_order": "none"}, "notes_on_the_results": {"notes": ["Without the coupling, neither edge is a threefold level that lies clear of the other bands, so no split-off energy is given."]}, "run_times": {"this_property": ["r²SCAN+SOC single point with band energies (9 atoms, 4×4×4 k-mesh, with a search for the band edges over many further k-points): 7 s on 16 vCPUs (Intel Xeon)."]}}